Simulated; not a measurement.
{"formula": "Ag4Cu3F10", "space_group": "I4/mmm", "property": "magnetic moments under pressure", "method": {"name": "r²SCAN, from cells of slightly less and more volume with the shape and atoms relaxed, at 0 K", "program": "dft", "known_error": "In our tests of r²SCAN on three strongly magnetic metals, the net moment's fall with pressure was within 12% of the measured one in two of them, but three times too small in YFe₂, and in 29 crystals whose d ln m/d ln V was 1 or more, another meta-GGA found no magnetic order in half, and typically differed by a factor of two in the rest."}, "notes": ["The remaining notes are on the crystal's structure and ground state.", "Without a U, r²SCAN can turn an insulating oxide or halide with moments into a metal.", "r²SCAN can give a metal moments that are too large, or that the real one lacks, and can choose the wrong order."], "caution": "The crystal's structure or ground state is in some doubt; see the notes after the results.", "structure": {"cell": {"a": 3.969, "c": 27.581}, "sites": [["Ag", "4e", 0, 0, 0.2962], ["Ag", "4e", 0, 0, 0.4297], ["Cu", "2a", 0, 0, 0], ["Cu", "4e", 0, 0, 0.1432], ["F", "4c", 0, 0.5, 0], ["F", "4e", 0, 0, 0.0731], ["F", "4e", 0, 0, 0.2137], ["F", "8g", 0, 0.5, 0.1414]], "relaxed_in": "r²SCAN", "starting_structure": "a calculated one from the Alexandria database"}, "values": {"log_moment_slope_with_log_volume": 0.02, "hydrostatic_bulk_modulus_GPa": 90.9}, "ground_state": {"method": "r²SCAN", "program": "dft", "energy_above_hull_meV_per_atom": 49, "magnetic_order": "ferromagnetic", "kind_of_order_is_decided_in_this_method": false}, "notes_on_the_results": {"notes": ["With 2% less and more volume (steps of 0.02 in ln V), and the shape and atoms relaxed, in the same magnetic order, the pressure changes by +1.92 and −1.72 GPa, which is a bulk modulus of 90.9 GPa. Each 1% of volume changes a by 0.37% and c by 0.26%.", "The integral of the spin density's size, which is 0.19 μB per atom, changes by −0.06% when squeezed and by +0.04% when stretched, so d ln m/d ln V is 0.02. The net moment doesn't change.", "The remaining notes are on the crystal's structure and ground state.", "The magnetic order is undecided, since the lowest states are too close to rank with confidence.", "The Cu ions lie on a symmetry axis and, by a rough count from the net moment, may have their d level partly filled, and no run started from a Jahn–Teller distortion that alternates from ion to ion. So r²SCAN could have missed a gap that needs such a distortion, or an order of the orbitals or charges."]}, "run_times": {"this_property": ["r²SCAN relaxation in a fixed cell, 7 runs (17 atoms, 400 k-points, spin-polarised): from 18 s (1 step) to 58 s (5 steps) on 16 vCPUs (AMD EPYC), summing to 4.0 min."]}}